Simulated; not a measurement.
{"formula": "K2NpW3O12", "space_group": "R-3m", "property": "Bader charges", "method": {"name": "r²SCAN+U (U = 1 eV on Np and 3 eV on W), with Bader's analysis of the density", "program": "our DFT code", "known_error": "In our tests on over 100 crystals, our DFT code's and VASP's mean charges of an element differed by 0.01 e in the median, and by about 0.3 e at most, in perchlorates, where our DFT code's match a calculation with all the electrons."}, "notes": ["A Bader charge is not an oxidation state: in a salt it's usually smaller, and in an alloy it also counts how the atoms share the space.", "Our own script averages the atoms' charges, and gives any maximum of the density on a bond between two like atoms of a non-metal or metalloid to those atoms.", "The values leave out spin–orbit coupling.", "The remaining notes are on the crystal's structure and ground state.", "The ground state's moments on neptunium are the spins alone, without the orbital moments that spin–orbit coupling brings. The real moments on neptunium, and their order, may be quite different, or they may vanish.", "With spin–orbit coupling a gap in r²SCAN+U is usually too narrow, so it needn't be nearer the real one than the gap without.", "r²SCAN+U can choose the wrong magnetic order, or give one to a crystal that really has none."], "caution": "The crystal's structure or ground state is in some doubt; see the notes after the results.", "values": {"mean_charges_e": {"K": 0.91, "Np": 2.62, "W": 3.26, "O": -1.19}, "mean_basin_volumes_Å3": {"K": 23.5, "Np": 16.6, "W": 8.5, "O": 16.0}}, "structure": {"cell": {"a": 7.383, "c": 18.81}, "sites": [["K", "6c", 0, 0, 0.3373], ["Np", "3a", 0, 0, 0], ["W", "9d", 0.5, 0, 0.5], ["O", "18h", 0.1204, 0.8796, 0.1788], ["O", "18h", 0.1433, 0.8567, 0.9325]], "relaxed_in": "r²SCAN+U (U = 1 eV on Np and 3 eV on W)", "starting_structure": "a calculated one from the Alexandria database"}, "ground_state": {"method": "r²SCAN+U", "program": "our DFT code", "energy_above_hull_meV_per_atom": 67, "magnetic_order": "antiferromagnetic"}, "notes_on_the_results": {"notes": ["The basins leave out 5% of the cell, where the density is under 0.001 electrons per bohr³.", "The remaining notes are on the crystal's structure and ground state.", "The spins lie 7.4 Å or more apart and hardly couple, so they would be paramagnetic at all but the lowest temperatures.", "The ground state's band edges weren't searched for again with spin–orbit coupling, so its gap with that may be too wide."]}, "run_times": {"this_property": ["Our DFT code, r²SCAN+U single point with Bader charges (36 atoms, 64 k-points, spin-polarised): 51 s on 16 vCPUs (Intel Xeon)."]}}